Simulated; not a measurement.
{"formula": "Ge", "space_group": "Fd-3m", "property": "the gap's shift by zero-point motion and by warming, and its slope", "method": {"name": "the gap with temperature, starting from the crystal as relaxed in r²SCAN", "program": "VASP 6.6.1; our DFT code; the learned potential PET-OMAD; the learned potential PET-MAD", "settings": {"functional": "r2SCAN"}, "run_in": "r²SCAN", "by_quantity": ["band gap: r²SCAN's gap plus its shift to 300 K, by r²SCAN's harmonic phonons, and in part a learned potential's expansion of a structure that it relaxed and DFT didn't", "slope of the gap with temperature, zero-point shift of the gap: r²SCAN's harmonic phonons, and in part a learned potential's expansion of a structure that it relaxed and DFT didn't"], "in_general": "Second-order perturbation theory (Allen, Heine and Cardona, non-adiabatic) shifts the ground state's band edges by PBEsol's or r²SCAN's harmonic phonons, corrected for long polar waves. Thermal expansion comes from a learned potential, which relaxes the crystal itself, and its effect from the ground state's method. Anharmonicity, spin–orbit coupling and excitons are omitted. PBE's zero-point shifts mostly lie within 25% of measured ones (Miglio and others, 2020), and slopes are usually too gentle. A run that names no functional takes r²SCAN where the tool allows that for the crystal, and otherwise PBEsol. In our tests on 15 crystals, r²SCAN's zero-point shifts were 40% over measured ones at the median. PBEsol's shifts are ABINIT's or Quantum ESPRESSO 7.5's, with our own pseudopotentials. r²SCAN's are VASP's, from displaced supercells. Our scripts join the sums and work out α, the expansion, supercells' force constants and, outside ABINIT, the longest waves."}, "structure": {"origin_choice": 2, "cell": {"a": 5.673}, "sites": [["Ge", "8a", 0.125, 0.125, 0.125]], "relaxed_in": "r²SCAN", "starting_structure": "a measured one from the Crystallography Open Database"}, "values": {"zero-point_shift_of_the_gap_with_r²SCAN's_phonons_in_meV": -64, "shift_of_the_gap_at_300_K_from_the_static_crystal's_with_r²SCAN's_phonons_in_meV": -132, "change_of_the_gap_with_temperature_near_300_K_with_r²SCAN's_phonons_in_meV/K": -0.361, "change_of_the_gap_with_temperature_near_300_K_at_a_fixed_lattice_with_r²SCAN's_phonons_in_meV/K": -0.194, "zero-point_shift_of_the_gap_at_a_fixed_lattice_with_r²SCAN's_phonons_in_meV": -25, "shift_of_the_gap_at_300_K_at_a_fixed_lattice_with_r²SCAN's_phonons_in_meV": -67, "band_gap_at_300_K_with_r²SCAN's_phonons_in_eV": 0.24, "Fröhlich_coupling_α_of_the_more_strongly_coupled_carrier_with_r²SCAN's_phonons": 0}, "notes_on_the_results": {"notes": ["The gap with temperature, by the non-adiabatic theory of Allen, Heine and Cardona in VASP, with r²SCAN's electrons and harmonic phonons in the ground state's own cell. Between the ground state's band edges this calculation has a gap of 0.33 eV.", "At a fixed lattice, zero-point motion moves the valence edge (at Γ) by +18 meV and the conduction edge (at Γ) by −7, and so the gap by −25. At 300 K these are +43, −24 and −67 meV.", "Its atoms carry no Born charges to speak of, so all of that is by short-range forces.", "The phonons' mean energy is 24 meV. The atoms' root mean square displacements along one axis at 0 and 300 K are, in pm: Ge 4.1 and 8.5.", "The thermal expansion is by the quasi-harmonic approximation to first order, in the learned potential PET-OMAD, on a structure that the potential relaxed and DFT didn't. Put on the ground state's own cell, it changes the volume by +0.40% at 0 K and +0.68% at 300 K. In r²SCAN that moves the gap by −38 and −65 meV, with a slope of −0.167 meV/K near 300 K. A second learned potential, PET-MAD, gives its own expansion, likewise of a structure that it relaxed, by which the gap in r²SCAN moves by −44 and −85 meV, with a slope of −0.227 meV/K. Such potentials' expansions are typically 10 to 20% off measurement.", "In all, the gap lies −64 meV from the static crystal's at 0 K, and −132 meV at 300 K. Near 300 K it changes by −0.361 meV/K: −0.194 by vibrations and −0.167 by expansion. With r²SCAN's static gap of 0.37 eV, that leaves 0.24 eV at 300 K.", "The phonons were calculated in one supercell, of 54 atoms and with one wave vector for its electrons, and interpolated to a mesh of 28×28×28. Halving that mesh moves the shifts at 0 and 300 K by 1 and 1 meV, and the slope by 0.00 meV/K. The gap is narrower than any on which the supercell's one wave vector has been tested, so that may screen the vibrations wrongly."], "on_the_method": {"caveats": ["A second learned potential, PET-MAD, gives its own expansion, likewise of a structure that it relaxed, by which the gap in r²SCAN moves by −44 and −85 meV, with a slope of −0.227 meV/K. Such potentials' expansions are typically 10 to 20% off measurement."]}}, "run_times": {"this_calculation": ["Our DFT code, r²SCAN single point, 8 runs (2 atoms, 9×9×9 k-mesh): 1 to 3 s each on 4 vCPUs (Intel Xeon), summing to 14 s.", "Our DFT code, r²SCAN DFPT permittivity and Born charges with their ground state (2 atoms, 9×9×9 k-mesh, 12×12×12 non-uniform k-mesh for the field's response in a reduced basis): 37 s on 4 vCPUs (Intel Xeon).", "The learned potential PET-OMAD, relaxation, and quasi-harmonic phonons in supercells (2-atom unit cell): 14 s on 4 vCPUs (Intel Xeon).", "Our DFT code, r²SCAN single point with band energies, 10 runs (2 atoms, 8×8×8 k-mesh): from 1 s (bands at 32 k-points) to 4 s (bands at 10 k-points) on 4 vCPUs (Intel Xeon), summing to 23 s.", "The learned potential PET-MAD, relaxation, and quasi-harmonic phonons in supercells (2-atom unit cell): 16 s on 4 vCPUs (Intel Xeon)."]}}